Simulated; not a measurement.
{"material": "amorphous SiO₂/largely crystalline HfO₂ with an oxide layer of 50% Sc and 50% Y", "family": "dipole layers between amorphous silica and largely crystalline hafnia", "design": {"dopant": "Y", "codopant": "Sc", "share": 50}, "added_cations_1e14_per_cm2": {"Sc": 3.63, "Y": 3.63}, "method": "Learned potentials made this structure. NEP89 quenched the two films, and PET-MAD relaxed them, and then, with every mass set to 25 u, melted the middle of the stack at 5000 K, held it at 3200 K for 4.5 ps, cooled it to 1400 K in 9 ps and then to 100 K, and relaxed it. r²SCAN at 500 eV (PAW, Γ point, dipole correction) then relaxed it for up to 12 steps, towards 0.12 eV/Å. Atoms tagged 0 stayed where the potentials put them, and those tagged 2 moved as one body. The undoped stacks' and crystalline oxides' values were calculated beforehand in the DFT code, with the same PAW files. A threshold shift is the vacuum step of a blank, which is the same stack with a layer of HfO₂, less this stack's.", "check_against_measurements": "This method missed its check: for six elements, differences between mean shifts were 0.32 V off, where 0.25 was allowed and predicting no change gives 0.44. That supports a large change's direction, and not its size. The other quantities are unchecked. Measured with Sc alone, in other stacks: −0.05 V for a whole film of its oxide, with fixed charge taken out (Adachi et al., ECS Transactions 11(4), 157, 2007). Measured with Y alone, in other stacks: −0.14 V for 0.1 nm of its oxide, and −0.22 V for 0.7 nm (Zheng et al., IEEE Transactions on Electron Devices, 2022).", "limits": "There is no silicon channel, gate metal or fixed charge, and the layer was put at the interface by hand. The potentials have no explicit long-range electrostatics. PET-MAD's energies favour large dipoles more than r²SCAN's do, so it probably exaggerates differences between layers. The slab's free faces can set its gap. The melt's height is fixed by an assumed volume for each oxide, which the added thickness mostly repeats.", "note": "This is one small glass. Its step scatters from glass to glass by 0.6 to 1.2 V, depending on the layer, so only the mean of many is a prediction. A state's shares are as the DFT code divides it among the atoms, and another division would give other shares.", "zero_of_the_shifts": "The blank only adds HfO₂ to HfO₂, which should shift nothing, yet its vacuum step lies 0.26 ± 0.05 V from that of the stack with no layer, for an unknown cause. So the zero of these shifts is unsure by about that much, and those from the blank were mostly more negative than the measured ones.", "threshold_shift_of_all_cells_V": {"mean": -0.287, "standard_error": 0.081, "cells": 128, "mean_from_the_stack_with_no_layer": -0.023}, "r2SCAN": {"vacuum_step_hafnia_less_silica_eV": 0.202, "slab_gap_eV": 3.704, "highest_filled_state_shares": {"O": 0.95, "Si": 0.0, "Hf": 0.05, "Sc": 0.0, "Y": 0.0}, "lowest_empty_state_shares": {"O": 0.22, "Si": 0.04, "Hf": 0.0, "Sc": 0.74, "Y": 0.0}, "threshold_shift_V": -1.553, "largest_force_left_eV_per_angstrom": 0.114, "dopants": {"Sc": {"effective_coordination_number": 4.02, "oxygen_bond_angstrom": 2.001, "share_of_its_oxygens_on_Si": 0.73, "share_of_its_oxygens_on_Hf": 0.27}, "Y": {"effective_coordination_number": 5.24, "oxygen_bond_angstrom": 2.253, "share_of_its_oxygens_on_Si": 0.48, "share_of_its_oxygens_on_Hf": 0.57}}, "Si_O_Si_bridges": 40, "oxygens_on_one_Si": 16, "O_O_bonds": 0}, "structure_from_the_learned_potentials": {"cell_angstrom": [10.5, 10.5, 29.0], "elements": "O O O O Si O O Si O Si O Si O O O O O Si Si O O Si Si Si O Si O O O Si O O O Si Si O O O Si O Si O O Si O Si O O Si O O O O O Si O O O O O O Si O Si Si O O O Si O O Si O O Hf O O O O O Hf O Hf Hf O O O Hf Hf O Hf Hf O O Hf Hf O O O O O O O O O Hf O O Hf Hf O O O O O O O Hf O O O Hf Hf Hf O Hf Hf O O O Hf O O O Hf O O O Hf O Hf O Hf O Sc O Sc O Sc Sc O O O O O O O O Y O O Y Y Y", "tags": "11101010110011101010101001111111010100000111000000000001100111001111000111221212221211212222211111112212122121221211212111211122221221122111212211111111111111111111", "positions_angstrom": [[4.736, 3.852, 11.384], [7.697, 8.387, 9.627], [0.573, 2.857, 13.096], [5.884, 2.443, 5.598], [0.416, 1.304, 13.645], [0.564, 1.267, 5.513], [7.122, 1.922, 12.26], [8.22, 1.629, 8.398], [8.652, 6.043, 9.682], [3.416, 3.651, 10.571], [4.979, 0.571, 7.364], [3.121, 4.092, 7.781], [7.916, 10.182, 11.462], [0.691, 1.599, 9.954], [0.383, 9.568, 9.896], [8.508, 2.124, 5.359], [10.406, 0.499, 12.27], [9.2, 8.319, 5.976], [1.314, 8.499, 9.083], [8.0, 7.351, 5.37], [5.849, 0.818, 10.08], [5.835, 0.018, 8.617], [7.481, 8.607, 11.214], [1.862, 1.843, 8.876], [3.276, 1.653, 5.73], [4.162, 7.997, 9.11], [8.302, 1.902, 9.974], [3.232, 4.752, 9.304], [10.202, 7.241, 13.993], [1.295, 6.931, 13.994], [10.307, 5.232, 11.708], [0.943, 7.06, 9.698], [7.012, 6.582, 7.647], [8.803, 5.878, 11.317], [3.934, 6.487, 6.268], [2.86, 8.921, 9.381], [9.583, 1.3, 7.595], [5.411, 6.386, 5.574], [4.66, 1.943, 6.548], [0.157, 7.94, 5.326], [6.974, 6.236, 6.045], [2.316, 0.103, 11.456], [3.13, 2.212, 9.887], [0.875, 4.352, 12.636], [1.915, 0.639, 7.784], [9.534, 1.0, 5.992], [1.792, 3.168, 7.913], [2.84, 7.321, 5.409], [8.152, 7.243, 8.607], [7.395, 0.229, 8.21], [2.162, 9.77, 5.523], [4.149, 7.168, 7.71], [7.429, 4.682, 5.727], [3.195, 5.057, 6.493], [1.643, 8.293, 5.906], [6.056, 0.204, 15.161], [4.107, 7.046, 10.449], [9.048, 9.944, 5.725], [7.467, 2.858, 7.64], [7.76, 5.067, 12.246], [5.971, 8.508, 11.662], [7.247, 1.081, 10.907], [4.41, 3.12, 7.637], [1.981, 0.748, 6.139], [5.28, 1.671, 15.088], [2.142, 4.256, 11.519], [5.376, 9.022, 8.886], [4.077, 1.716, 16.141], [7.337, 3.072, 6.032], [9.196, 7.953, 7.579], [1.437, 8.235, 7.503], [0.814, 0.271, 10.925], [2.129, 0.715, 17.774], [0.528, 8.569, 20.022], [2.238, 0.498, 23.246], [0.485, 6.896, 23.67], [0.509, 3.301, 20.024], [2.241, 9.744, 21.661], [5.597, 3.453, 18.023], [5.738, 9.752, 21.658], [9.237, 0.499, 23.244], [5.738, 7.225, 21.859], [9.244, 10.019, 19.465], [5.738, 0.502, 23.242], [7.505, 3.39, 19.991], [6.57, 2.68, 14.976], [5.738, 1.975, 21.852], [5.822, 8.593, 15.181], [7.489, 8.338, 22.142], [7.488, 4.456, 23.615], [5.738, 5.751, 23.247], [0.489, 3.084, 22.144], [3.989, 4.455, 23.618], [0.496, 5.834, 19.854], [7.691, 7.22, 18.096], [0.492, 2.057, 18.374], [9.38, 6.07, 17.881], [7.558, 5.843, 19.627], [4.062, 8.618, 19.834], [2.223, 3.262, 18.057], [0.488, 4.454, 23.615], [9.238, 7.22, 21.849], [3.898, 0.668, 19.734], [7.491, 6.898, 23.669], [7.233, 8.606, 19.609], [7.489, 3.088, 22.141], [2.238, 7.217, 21.856], [9.35, 8.556, 18.064], [3.987, 8.336, 22.146], [9.263, 4.676, 19.506], [7.488, 9.706, 23.617], [0.486, 9.704, 23.612], [0.52, 0.622, 19.836], [2.238, 1.967, 21.854], [9.369, 0.82, 17.927], [7.354, 7.506, 16.067], [3.986, 6.897, 23.674], [5.737, 4.794, 19.508], [9.239, 1.97, 21.854], [2.215, 6.12, 17.99], [3.969, 3.344, 20.004], [2.27, 4.668, 19.534], [3.987, 3.088, 22.143], [3.872, 7.282, 18.295], [4.496, 8.598, 16.712], [2.217, 10.01, 19.519], [2.238, 5.748, 23.247], [5.737, 4.503, 21.66], [3.987, 1.647, 23.67], [3.989, 9.706, 23.619], [4.006, 2.089, 18.204], [7.487, 1.649, 23.667], [9.236, 9.748, 21.659], [9.43, 3.368, 17.994], [5.774, 10.14, 19.603], [9.239, 4.497, 21.658], [0.488, 1.645, 23.673], [3.965, 5.852, 19.795], [0.491, 7.254, 18.434], [2.096, 8.638, 17.969], [9.238, 5.75, 23.241], [5.583, 6.974, 13.967], [0.489, 8.334, 22.141], [2.24, 4.496, 21.662], [3.397, 0.43, 13.019], [5.72, 0.77, 17.989], [8.295, 7.241, 14.152], [1.931, 7.755, 15.206], [4.434, 7.728, 12.578], [2.245, 6.29, 10.799], [7.539, 0.615, 19.852], [5.702, 6.446, 18.054], [7.599, 9.002, 13.994], [1.799, 0.654, 14.227], [9.746, 1.212, 14.708], [8.503, 7.459, 11.884], [1.316, 5.24, 13.909], [4.114, 9.29, 13.892], [2.607, 9.667, 16.031], [4.611, 1.912, 13.582], [2.26, 7.19, 12.613], [6.163, 3.717, 12.97], [7.51, 2.123, 18.172], [7.884, 0.617, 13.934]]}, "structure_after_r2SCAN": {"cell_angstrom": [10.5, 10.5, 29.0], "elements": "O O O O Si O O Si O Si O Si O O O O O Si Si O O Si Si Si O Si O O O Si O O O Si Si O O O Si O Si O O Si O Si O O Si O O O O O Si O O O O O O Si O Si Si O O O Si O O Si O O Hf O O O O O Hf O Hf Hf O O O Hf Hf O Hf Hf O O Hf Hf O O O O O O O O O Hf O O Hf Hf O O O O O O O Hf O O O Hf Hf Hf O Hf Hf O O O Hf O O O Hf O O O Hf O Hf O Hf O Sc O Sc O Sc Sc O O O O O O O O Y O O Y Y Y", "tags": "11101010110011101010101001111111010100000111000000000001100111001111000111221212221211212222211111112212122121221211212111211122221221122111212211111111111111111111", "positions_angstrom": [[4.787, 3.851, 11.356], [7.684, 8.378, 9.617], [0.651, 2.774, 12.981], [5.884, 2.443, 5.598], [0.466, 1.252, 13.592], [0.564, 1.267, 5.513], [7.172, 1.925, 12.238], [8.22, 1.629, 8.398], [8.666, 6.015, 9.633], [3.468, 3.621, 10.552], [4.979, 0.571, 7.364], [3.121, 4.092, 7.781], [7.926, 10.173, 11.425], [0.687, 1.594, 9.943], [0.36, 9.556, 9.853], [8.508, 2.124, 5.359], [10.396, 0.435, 12.24], [9.2, 8.319, 5.976], [1.302, 8.476, 9.081], [8.0, 7.351, 5.37], [5.854, 0.822, 10.075], [5.835, 0.018, 8.617], [7.497, 8.584, 11.217], [1.862, 1.843, 8.876], [3.276, 1.653, 5.73], [4.173, 7.987, 9.108], [8.318, 1.901, 9.964], [3.268, 4.74, 9.29], [10.298, 7.188, 13.852], [1.368, 6.829, 13.896], [10.339, 5.16, 11.624], [0.921, 7.032, 9.668], [7.012, 6.582, 7.647], [8.839, 5.836, 11.263], [3.934, 6.487, 6.268], [2.849, 8.87, 9.4], [9.583, 1.3, 7.595], [5.411, 6.386, 5.574], [4.66, 1.943, 6.548], [0.157, 7.94, 5.326], [6.974, 6.236, 6.045], [2.313, 0.069, 11.381], [3.153, 2.193, 9.861], [0.908, 4.282, 12.554], [1.915, 0.639, 7.784], [9.534, 1.0, 5.992], [1.792, 3.168, 7.913], [2.84, 7.321, 5.409], [8.152, 7.243, 8.607], [7.395, 0.229, 8.21], [2.162, 9.77, 5.523], [4.149, 7.168, 7.71], [7.429, 4.682, 5.727], [3.195, 5.057, 6.493], [1.643, 8.293, 5.906], [6.137, 0.083, 14.95], [4.152, 7.0, 10.404], [9.048, 9.944, 5.725], [7.467, 2.858, 7.64], [7.817, 5.039, 12.228], [5.981, 8.508, 11.641], [7.258, 1.081, 10.893], [4.41, 3.12, 7.637], [1.981, 0.748, 6.139], [5.338, 1.532, 14.935], [2.183, 4.216, 11.456], [5.364, 9.029, 8.872], [4.091, 1.442, 15.927], [7.337, 3.072, 6.032], [9.196, 7.953, 7.579], [1.437, 8.235, 7.503], [0.802, 0.245, 10.891], [2.204, 0.451, 17.561], [0.611, 8.29, 19.757], [2.315, 0.202, 22.981], [0.562, 6.6, 23.405], [0.578, 3.027, 19.757], [2.318, 9.448, 21.397], [5.662, 3.19, 17.767], [5.816, 9.456, 21.393], [9.314, 0.203, 22.979], [5.815, 6.929, 21.594], [9.315, 9.743, 19.218], [5.815, 0.206, 22.978], [7.58, 3.12, 19.716], [6.595, 2.578, 14.91], [5.815, 1.679, 21.588], [5.911, 8.478, 15.032], [7.566, 8.042, 21.877], [7.566, 4.16, 23.35], [5.815, 5.455, 22.982], [0.567, 2.788, 21.879], [4.066, 4.159, 23.354], [0.575, 5.563, 19.585], [7.777, 6.948, 17.89], [0.556, 1.781, 18.126], [9.452, 5.798, 17.617], [7.645, 5.578, 19.398], [4.15, 8.33, 19.596], [2.294, 2.988, 17.808], [0.565, 4.158, 23.35], [9.316, 6.924, 21.584], [3.978, 0.385, 19.506], [7.568, 6.602, 23.404], [7.325, 8.331, 19.374], [7.566, 2.792, 21.876], [2.315, 6.921, 21.591], [9.435, 8.281, 17.814], [4.064, 8.04, 21.881], [9.343, 4.396, 19.247], [7.566, 9.41, 23.352], [0.564, 9.408, 23.348], [0.584, 0.35, 19.59], [2.315, 1.671, 21.589], [9.441, 0.533, 17.671], [7.417, 7.339, 15.87], [4.063, 6.601, 23.409], [5.824, 4.522, 19.256], [9.316, 1.674, 21.589], [2.302, 5.843, 17.726], [4.046, 3.068, 19.744], [2.342, 4.397, 19.274], [4.065, 2.792, 21.879], [3.959, 7.003, 18.061], [4.642, 8.432, 16.569], [2.284, 9.731, 19.3], [2.315, 5.452, 22.982], [5.815, 4.207, 21.395], [4.064, 1.351, 23.405], [4.066, 9.41, 23.354], [4.078, 1.824, 18.007], [7.564, 1.353, 23.402], [9.313, 9.452, 21.394], [9.504, 3.096, 17.73], [5.847, 9.864, 19.356], [9.316, 4.201, 21.393], [0.565, 1.349, 23.408], [4.043, 5.575, 19.538], [0.58, 6.979, 18.173], [2.208, 8.369, 17.75], [9.315, 5.454, 22.976], [5.601, 6.849, 13.834], [0.566, 8.038, 21.876], [2.317, 4.2, 21.398], [3.43, 0.365, 12.928], [5.786, 0.512, 17.742], [8.391, 7.127, 14.048], [2.046, 7.57, 15.121], [4.445, 7.641, 12.502], [2.265, 6.234, 10.708], [7.608, 0.339, 19.587], [5.793, 6.166, 17.8], [7.706, 8.898, 13.856], [1.84, 0.571, 14.129], [9.796, 1.229, 14.656], [8.539, 7.416, 11.809], [1.358, 5.151, 13.826], [4.134, 9.204, 13.799], [2.738, 9.509, 15.882], [4.678, 1.829, 13.433], [2.307, 7.099, 12.512], [6.196, 3.711, 12.982], [7.586, 1.85, 17.92], [7.993, 0.522, 13.818]]}, "run_times": ["melt and quench of 2 cells with the learned potential PET-MAD, 64 runs (164 atoms): 2,066 to 5,312 s each on 4 vCPUs (AMD EPYC, Intel Xeon).", "r²SCAN relaxation, 128 runs (164 atoms): 88 to 698 s each on 16 vCPUs (AMD EPYC, Intel Xeon).", "HSE06 single point, 4 runs (164 atoms): 453 to 908 s each on 16 vCPUs (AMD EPYC, Intel Xeon)."]}